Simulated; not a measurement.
{"formula": "CaTiTeO6", "space_group": "P-31c", "property": "refractive index and optical absorption", "method": {"name": "r²SCAN by independent particles, moved to HSE06's gap, without excitons, local fields, phonons or spin–orbit coupling", "program": "dft", "known_error": "In our tests on 54 crystals with direct gaps over 1.2 eV, it missed the refractive index measured below the gap by 3% on average, while Abbe numbers were about a quarter too high, and absorption near the edge was often only half the measured."}, "notes": ["If p, d or f levels of Te form a band edge, spin–orbit coupling mixes them, which can brighten a weak or forbidden transition, though not one that parity forbids, and can shrink the spread between polarisations.", "The onsets share the error of HSE06's gap. In our tests on 35 oxides of early transition metals to which it gave over 4 eV, HSE06's gap was always wider than the measured one, mostly an edge of absorption, by 1.0 eV on average.", "The remaining notes are on the crystal's structure and ground state.", "In a wide-gap oxide of Ti, V, Nb, Ta, Mo or W, the gap in r²SCAN is typically 0 to 15% below the measured edge of absorption, by our tests."], "values": {"refractive_index_at_long_wavelengths": 1.94, "electronic_permittivity": 3.77, "refractive_index_at_589_nm": 1.98, "refractive_index_at_589_nm_by_polarisation": {"across c": 2.03, "along c": 1.89}, "birefringence_at_long_wavelengths": 0.131, "birefringence_at_589_nm": 0.145, "abbe_number": 30, "onset_of_direct_absorption_at_1_per_μm_eV": 4.78, "onset_above_band_gap_eV": 0.37, "onset_of_direct_absorption_at_10_per_μm_eV": 5.0, "direct_absorption_at_589_nm_per_μm": 0, "efficiency_of_an_ideal_solar_cell_0.5_μm_thick_by_direct_absorption_percent": 0.0}, "structure": {"cell": {"a": 5.161, "c": 10.01}, "sites": [["Ca", "2b", 0, 0, 0], ["Ti", "2c", "1/3", "2/3", 0.25], ["Te", "2d", "2/3", "1/3", 0.25], ["O", "12i", 0.0062, 0.3759, 0.6434]], "relaxed_in": "r²SCAN", "starting_structure": "a calculated one from the Alexandria database"}, "ground_state": {"method": "r²SCAN", "program": "dft", "energy_above_hull_meV_per_atom": 0, "magnetic_order": "none"}, "notes_on_the_results": {"notes": ["Every transition is moved up by 1.25 eV, which makes the least direct gap 4.50 eV, as in HSE06. The band gap in HSE06 is 4.42 eV, and without phonons nothing is absorbed between the two.", "The transition across r²SCAN's least direct gap, at Γ, is forbidden or nearly so: its Kane energy 2|p|²/m is under 0.01 eV. The first transition at that point whose mean Kane energy is 1 eV or more lies 0.74 eV higher.", "Some polarisation reaches 1 per μm at 4.76 eV, and at 4.89 eV all of them do, a spread of 0.13 eV. By axis, it is first reached at 4.76 eV across c and 4.89 eV along c.", "Up to 11 eV, the mean ε₂, smoothed, has peaks of 4.0 at 5.9 eV, 2.3 at 6.9 eV, 4.5 at 8.6 eV and 5.6 at 9.8 eV."]}, "run_times": {"this_property": ["HSE06 single point with band energies (18 atoms, 32 k-points, bands at 2 k-points): 26 s on 16 vCPUs (AMD EPYC).", "r²SCAN single point with independent-particle optics, 2 runs (18 atoms, 75 k-points): 14 s (1 k-point for the optics, 48 empty bands) and 4.3 min (72 empty bands) on 4 vCPUs (AMD EPYC).", "Together these used 25 vCPU-minutes."]}}